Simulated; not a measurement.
{"formula": "SrZr4(PO4)6", "space_group": "R-3", "property": "point defect", "of": {"defect": "O vacancy", "site": ["O", "18f", 0.0025, 0.1822, 0.0881]}, "method": {"name": "DD-RSH-CAM supercell at one k-point, with the atoms held where r²SCAN left them after a search in PBEsol, and corrected for its size, with a higher spin's energy counted from its closed shell's by a second code", "program": "VASP 6.6.1, with our DFT code for the band gap and the permittivities, our DFT code for the energy of a higher spin against its closed shell, and pydefect 0.10.1 for the correction", "known_error": "Seven anion vacancies' levels were 0.2 eV from measured ones on average. None of those checks against measurement had a state whose energy was counted from its closed shell's by a second code, as one is here."}, "notes": ["The remaining notes are on the crystal's structure and ground state.", "The gap in r²SCAN is typically 20 to 30% too narrow, by our tests."], "caution": "Some of these results are doubtful; see the notes after them.", "structure": {"cell": {"a": 8.738, "c": 23.458}, "sites": [["Sr", "3a", 0, 0, 0], ["Zr", "6c", 0, 0, 0.1496], ["Zr", "6c", 0, 0, 0.3559], ["P", "18f", 0.0083, 0.2907, 0.7476], ["O", "18f", 0.0025, 0.1822, 0.0881], ["O", "18f", 0.0035, 0.8086, 0.1972], ["O", "18f", 0.0568, 0.2201, 0.4029], ["O", "18f", 0.0652, 0.2187, 0.6975]], "relaxed_in": "r²SCAN", "starting_structure": "a calculated one from the Materials Project"}, "values": {"host_band_gap_eV": 9.04, "stable_charges": [2, 0, -1, -2], "transition_levels": [{"charges": "+2/0", "above_valence_band_eV": 5.09, "below_conduction_band_eV": 3.95}, {"charges": "0/-1", "above_valence_band_eV": 7.36, "below_conduction_band_eV": 1.68}, {"charges": "-1/-2", "above_valence_band_eV": 8.54, "below_conduction_band_eV": 0.5}]}, "ground_state": {"method": "r²SCAN", "program": "our DFT code", "energy_above_hull_meV_per_atom": 0, "magnetic_order": "none"}, "notes_on_the_results": {"notes": ["Charges from +2 to −2 were calculated, in a supercell of 105 atoms whose images lie 9.3 Å apart. There, at one mean-value k-point, away from Γ, VASP relaxed twelve defect structures with PBEsol, and then, with r²SCAN, the best at each charge that the defect held. A relaxation stops, often at its first step in the second functional, once it is predicted to gain under 4 meV more in the first or 8 meV in the second, and that gain is counted. One that runs out of steps may have up to 50 meV left. The size correction (after Kumagai and Oba) uses a static permittivity of 8.9 to 11.9 by axis. Of three sites it is on the one that is lowest at a charge of +2, by 1.00 and 1.27 eV in PBEsol. Its other charges were started only there, and on another site its levels may differ. Of the four sites that O has, only three were calculated.", "VASP then ran DD-RSH-CAM on five of the defect's structures and on the perfect cell, with the atoms held. Those are the states that were stable in r²SCAN or might become so, and the hybrid hasn't tested any other charge. The valence-band top is the perfect cell's highest level, moved by r²SCAN's step from its k-point to the true top, and the gap of 9.0 eV is DD-RSH-CAM's by our DFT code. DD-RSH-CAM's share of exact exchange falls from 100% at short range to 35% at long range, which is the inverse of the crystal's electronic permittivity, and is half way between at 0.4 Å. Where a band edge is made of d levels whose shell isn't full, DD-RSH-CAM's gap can be far too wide: by 1 to 3 eV in the monoxides from MnO to NiO (Liu et al., 2020, J. Phys.: Condens. Matter 32, 015502). In our tests it is 0.7 eV too wide in TiO₂, whose shell is empty, and in LiCoO₂, whose cobalt has no moment, it is 6.5 eV where HSE06 gives 4.2.", "As the Fermi level rises through the gap, the defect's charge goes from +2 to 0, then −1, then −2. (+2/0) lies 5.09 eV above the valence-band top and 3.95 eV below the conduction-band bottom. It takes more than one electron at once (negative U), and there the charge +1 lies 0.65 eV higher. (0/−1) lies 7.36 eV above the valence-band top and 1.68 eV below the conduction-band bottom. (−1/−2) lies 8.54 eV above the valence-band top and 0.50 eV below the conduction-band bottom.", "At a charge of +2, one P atom nearby moves 1.2 Å away from the site, and then has 4 O at 1.49 to 1.69 Å. At a charge of 0, its nearest P (at first 1.54 Å away) moves about 0.3 Å inwards. At a charge of −1, with one unpaired electron and 89% of the atoms' spin on one Zr, its nearest P (at first 1.54 Å away) moves about 0.3 Å inwards. At a charge of −2, with two unpaired electrons and 56% of the atoms' spin on one Zr, its nearest P (at first 1.54 Å away) moves about 0.35 Å inwards.", "Where a closed shell's last filled and first empty orbitals lay close in energy and were at least partly localised, our DFT code relaxed it in r²SCAN both without spin and as a triplet. For the charge of −2, where they lay 0.15 eV apart, the triplet was then relaxed in VASP too, and there it lies 0.26 eV lower than the closed shell, and so takes its place. Our DFT code then ran DD-RSH-CAM on both spins, each held at its own structure in r²SCAN. The higher spin's energy is VASP's for the closed shell plus our DFT code's difference, and its atoms' spins are our DFT code's, by Hirshfeld's partition. In DD-RSH-CAM the triplet at −2 is 0.46 eV lower than the closed shell, and takes its place. No state with opposed spins and no net moment was sought.", "At a charge of −1, DD-RSH-CAM leaves a force of 1.7 eV/Å, net of any in the perfect cell, on an atom, so that state might gain up to some tenths of an eV by relaxing.", "Each charge's spin was chosen at a k-point that splits degenerate levels, and in PBEsol unless another came close there or a triplet was run as above, so a higher one may be the true one. Only the nearest neighbours are listed, so longer bonds may be left out.", "In the study in r²SCAN, the last electron at a charge of −1 and −2 is bound hardly more deeply, if at all, than one that traps itself in the perfect crystal, which gains 0.99 eV with its self-interaction avoided. So it may belong or pass to the host, and those charges may not be stable."]}, "run_times": {"this_property": ["Our DFT code, r²SCAN DFPT permittivity and Born charges with their ground state (35 atoms, 25 k-points, further k-points of its own for the field's response): 23 s on 16 vCPUs (AMD EPYC).", "Our DFT code, RPA@r²SCAN dielectric matrix at one q-point with its ground state (35 atoms, 1 k-point, 2,157 empty bands, 100 eV screening cutoff): 1.9 min on 16 vCPUs (Intel Xeon).", "Our DFT code, DD-RSH-CAM single point (35 atoms, 16 k-points): 2.8 min on 16 vCPUs (Intel Xeon).", "Our DFT code, DD-RSH-CAM's screened stand-in single point with band energies (35 atoms, 16 k-points, bands at 1 k-point): 3.3 min on 16 vCPUs (Intel Xeon).", "Our DFT code, r²SCAN single point (35 atoms, 25 k-points): 13 s on 4 vCPUs (AMD EPYC).", "Our DFT code, HSE06 single point with band energies (35 atoms, 16 k-points, bands at 1 k-point): 96 s on 16 vCPUs (AMD EPYC).", "Our DFT code, r²SCAN single point with band energies (35 atoms, 50 k-points, bands at 4 k-points): 13 s on 16 vCPUs (AMD EPYC).", "Our DFT code, r²SCAN DFPT Γ-point phonons, permittivity and Born charges with their ground state (35 atoms, 25 k-points, further k-points of its own for the field's response): 83 s on 16 vCPUs (AMD EPYC).", "pydefect, finite-size charge corrections, 21 runs: 2 to 6 s each on 4 vCPUs, summing to 65 s.", "Our DFT code, r²SCAN relaxation of a supercell's atoms, to compare its spins, 2 runs (104 atoms, 1 k-point): 4.6 min (3 steps) and 5.2 min (spin-polarised, 5 steps) on 4 vCPUs.", "Our DFT code, DD-RSH-CAM single point of a supercell, to compare its spins, 2 runs (104 atoms, 1 k-point): 19 min and 24 min (spin-polarised) on 4 vCPUs (Intel Xeon).", "Its runs, timed or not, include those on the perfect crystal, and the semilocal search for the defect's structures."]}}